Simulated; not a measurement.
{"formula": "LaPtSi2", "space_group": "Cmcm", "property": "surface energy and work function", "of": {"face": "(1 1 0)", "termination": "La, with Si at 0.61 Å beneath it as cut"}, "method": {"name": "r²SCAN on a slab", "program": "dft", "known_error": "In our r²SCAN tests, work functions were 0.2 eV too low on average and up to 0.7 (37 faces of 16 crystals), and five elements' mean surface energies within 21% of measurement; compounds' are untested."}, "notes": ["The surface stress is rough: in our test on one face of a metal, it went from 0.8 to 1.9 N/m with the mesh and the thickness.", "The cut breaks 21.5 La–Si (3.24 to 3.28 Å), 10.7 La–Pt (3.31 Å) and 5.4 Pt–Si (2.47 Å) bonds per nm², for the two new faces together.", "The slab is bare and stoichiometric. A learned potential (PET-OMat) chose its cut and starting positions, from which r²SCAN relaxed it. A reconstruction may have been missed, and no other thickness was tried.", "The values leave out spin–orbit coupling."], "structure": {"cell": {"a": 4.366, "b": 16.894, "c": 4.272}, "sites": [["La", "4c", 0, 0.1057, 0.25], ["Pt", "4c", 0, 0.3192, 0.25], ["Si", "4c", 0, 0.4636, 0.25], ["Si", "4c", 0, 0.751, 0.25]], "relaxed_in": "r²SCAN", "starting_structure": "a calculated one from the Materials Project", "slab": {"atoms": 24, "thickness_A": 12.7, "surface_cell": {"a": 4.27, "b": 8.72, "gamma": 90.0}}}, "values": {"surface_energy_J_per_m2": 1.33, "work_function_eV": 2.93, "tensile_surface_stress_averaged_over_directions_N_per_m": 1.7, "outer_atoms_move_out_from_slab_middle_A": {"La": -0.19}}, "ground_state": {"method": "r²SCAN", "program": "dft", "energy_above_hull_meV_per_atom": 0, "magnetic_order": "none"}, "run_times": {"this_property": ["The learned potential PET-OMat, first guess at the structure, which DFT may not use (8 atoms): 13 s on 4 vCPUs (Intel Xeon).", "The learned potential PET-OMat, screening and relaxations of candidate slabs, 4 runs (at most 112 atoms): from 21 s (1 face) to 2.1 min (13 faces) on 16 vCPUs (AMD EPYC), summing to 3.5 min.", "r²SCAN relaxation in a fixed cell, 4 runs (cell with vacuum): from 21 s (16 atoms, 81 k-points, 5 steps) to 45 s (24 atoms, 45 k-points, 5 steps) on 16 vCPUs (AMD EPYC), summing to 2.1 min.", "r²SCAN single point, 8 runs: from 18 s (8 atoms, 1,352 k-points) to 34 s (32 atoms, 81 k-points, cell with vacuum) on 16 vCPUs (AMD EPYC), summing to 3.4 min.", "Together these used 2.4 vCPU-hours.", "These runs were for 4 cuts of its faces together."]}}